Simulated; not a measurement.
{"formula": "CdInPSe", "space_group": "R3m", "property": "band gap under pressure", "method": {"name": "r²SCAN+rVV10, from cells of slightly less and more volume with the shape and atoms relaxed, at 0 K", "program": "dft", "known_error": "In our tests of r²SCAN on nine mostly stiff crystals without moments, the gap's dE/d ln V was on average 1.0 eV from the measured one and its dE/dP 7 meV per GPa, though a soft crystal's error per GPa can be many times that."}, "caution": "The crystal's structure or ground state is in some doubt; see the notes after the results.", "values": {"gap_slope_with_pressure_meV_per_GPa": 69.2, "gap_slope_with_log_volume_eV": -4.28, "least_direct_gap_slope_with_log_volume_eV": -4.28, "hydrostatic_bulk_modulus_GPa": 61.9}, "structure": {"cell": {"a": 4.211, "c": 20.953}, "sites": [["Cd", "3a", 0, 0, 0], ["In", "3a", 0, 0, 0.4903], ["P", "3a", 0, 0, 0.1207], ["Se", "3a", 0, 0, 0.6165]], "relaxed_in": "r²SCAN+rVV10", "starting_structure": "a calculated one, made by putting other elements into a structure from the Materials Project or the Crystallography Open Database and relaxing it with the learned potential PET-OMat"}, "ground_state": {"method": "r²SCAN+rVV10", "program": "dft", "energy_above_hull_meV_per_atom": 18, "band_gap_eV": 0.96, "magnetic_order": "none"}, "notes_on_the_results": {"notes": ["With 2% less and more volume (steps of 0.02 in ln V), and the shape and atoms relaxed, the pressure changes by +1.29 and −1.18 GPa, which is a bulk modulus of 61.9 GPa. Each 1% of volume changes a by 0.35% and c by 0.31%.", "The r²SCAN+rVV10 gap changes by +84 meV when squeezed and by −87 meV when stretched, so dE/d ln V is −4.28 eV and dE/dP is 69.2 meV per GPa.", "The gap stays direct, so the least direct gap has nearly the same slope.", "The remaining notes are on the crystal's structure and ground state.", "At its size, the gap in r²SCAN+rVV10 is typically 20 to 40% too narrow, by our tests, and can be under half the real one."]}, "run_times": {"this_property": ["r²SCAN+rVV10 relaxation in a fixed cell, 5 runs (4 atoms, 392 k-points): from 10 s (2 steps) to 19 s (3 steps) on 4 vCPUs (AMD EPYC), summing to 74 s.", "r²SCAN+rVV10 single point with band energies, 3 runs (4 atoms, bands at 39 k-points): from 8 s (108 k-points) to 11 s (242 k-points) on 4 vCPUs (AMD EPYC), summing to 29 s.", "Together these used 6.9 vCPU-minutes."]}}